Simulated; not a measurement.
{"formula": "Hf5P2Te4", "space_group": "R-3m", "property": "optical response and colour of a metal", "method": {"name": "r²SCAN+rVV10", "program": "dft", "known_error": "In our tests on 21 metals, its reflectance near 633 nm missed the measured one by 4 percentage points in the median, but by 19 to 28 in copper, TiN and AuAl₂, and in an earlier test by 38 in VN."}, "notes": ["The spectrum is that of independent particles, without local fields or spin–orbit coupling. The free electrons' damping isn't calculated, but taken as 0.1 eV. The transitions between bands are smeared by 0.1 eV, and their lifetimes, which would smooth peaks and dips, are left out.", "A reflectance is a flat surface's at normal incidence, and the colour is that of its mirror reflection in daylight. They and ε are means over polarisations. The film is free-standing and has that mean ε, and the sunlight is AM1.5G. The sphere is far smaller than the wavelength, and a value for a range is a mean over photon energy.", "Local fields would change ε most for light polarised perpendicular to its layers.", "The lowest plasmon is taken as the first energy at which ε₁ rises through zero with an ε₂ under 2, or under 5 if that zero is sharp. The strongest peak of energy loss can lie far higher. Over 8 eV ε₁ often grazes zero, so the plasmon can be many eV wide, and another zero could have counted. Its energy hasn't been tested against measurement."], "structure": {"cell": {"a": 3.774, "c": 61.148}, "sites": [["Hf", "3a", 0, 0, 0], ["Hf", "6c", 0, 0, 0.0638], ["Hf", "6c", 0, 0, 0.4418], ["P", "6c", 0, 0, 0.2477], ["Te", "6c", 0, 0, 0.139], ["Te", "6c", 0, 0, 0.3642]], "relaxed_in": "r²SCAN+rVV10", "starting_structure": "a guess, made by putting other elements into another crystal's structure, and relaxing or resizing it with learned potentials"}, "values": {"unscreened_plasma_energy_of_free_electrons_eV": 2.13, "least_unscreened_plasma_energy_over_polarisations_eV": 0.9, "polarisation_of_plasmon_and_onset": "across c", "lowest_plasmon_eV": 18.85, "interband_onset_eV": null, "reflectance_percent": {"450 nm": 45, "550 nm": 44, "633 nm": 49, "650 nm": 49}, "permittivity_at_633_nm": {"ε1": 2.2, "ε2": 16}, "interband_ε2": {"0.5 eV": 35, "0.75 eV": 35, "1 eV": 30, "1.25 eV": 25, "1.5 eV": 21, "2 eV": 15, "3 eV": 14, "5 eV": 8.5}, "colour_CIELAB": {"L*": 73, "a*": 2, "b*": 0, "C*": 2}, "sunlight_absorbed_by_an_opaque_piece_percent": 49, "daylight_through_a_10_nm_film_percent": 30, "width_of_hyperbolic_range_eV": 0.0, "absorption_of_a_small_sphere_in_water_um2_per_um3": {"400 to 700 nm": 14, "700 to 1350 nm": 5.4}, "mean_interband_ε2_from_800_to_2500_nm": 29}, "ground_state": {"method": "r²SCAN+rVV10", "program": "dft", "energy_above_hull_meV_per_atom": 45, "magnetic_order": "none"}, "notes_on_the_results": {"notes": ["The free electrons' plasma energy is 2.13 eV (2.5 across c and 0.9 along c). The plasmon is given for light polarised across c, where the crystal conducts best. That polarisation's ε₁ first rises through zero at 0.59 eV, but with an ε₂ of 35 that is too damped to count as a plasmon. The lowest zero that is sharp, or has little loss, is the plasmon at 18.85 eV.", "For light polarised across c, the ε₂ of the transitions between bands is already over 1 at 0.3 eV, the lowest energy that is looked at, so no onset is given. A clear window, in which it stays under 1 just above the plasmon, is looked for only where the plasmon lies under 5 eV.", "At 633 nm, by axis, ε is −1.3 + 16i across c and 9.4 + 14i along c. Depending on the polarisation, it reflects 52% across c and 42% along c, a contrast of 10 points.", "The absorption of a small sphere of it in water has no strong, clear peak between 0.5 and 5 eV, but rises to 43 μm² per μm³ by 5 eV. The sphere's plasmon needs ε₁ near −3.5 and a small ε₂.", "From 0.3 eV, the lowest energy that is looked at, to 0.59 eV, ε₁ is negative for one polarisation and positive for another, and that is the widest of several such stretches. But to count as hyperbolic it has to be larger in size than ε₂ in both, and no such range is 0.05 eV wide. Within that stretch it comes nearest at 0.30 eV, where ε is −41 + 93i across c and 30 + 51i along c."]}, "run_times": {"this_property": ["r²SCAN+rVV10 single point with independent-particle optics (11 atoms, 289 k-points, 199 bands, k·p interpolation between the k-points): 2.1 min on 4 vCPUs (Intel Xeon)."]}}